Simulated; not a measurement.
{"conductor": "TaC (rock salt)", "space_group": "Fm-3m (225)", "shape": "a free-standing wire along [110]", "atoms_in_the_bare_cut's_repeat": "Ta7C7", "nominal_diameter_nm_at_r²SCAN's_lattice": 0.79, "series": ["The wires of TaC (rock salt) along [110]", "Conductors' bare wires of about 0.8 nm in diameter"], "about": "The ballistic conductance counts the channels that are open along the current, with the atoms at rest. It's the most that this perfect periodic structure could pass, with ideal contacts, and isn't a resistivity: a real line conducts far less once it's longer than a mean free path, and roughness can scatter its surface's states most.", "method": "Plane-wave PAW DFT in VASP, in r²SCAN, PBEsol and RPBE, at 450 eV, with the datasets C and Ta_pv, about 11 Å of vacuum and no dipole correction. The structure is r²SCAN's, and in PBEsol and RPBE it's scaled evenly to that method's own bulk volume, without being relaxed again. The self-consistent run, which gives the work function, has a Gaussian smearing of 0.06 eV, and k-points that span 60 Å or more. In its fixed potential we took the bands and their slopes at 60 k-points in r²SCAN, on a mesh that is 3 times as fine near the Fermi level. Our own script then continued each level linearly across its cell of that mesh, found the chemical potential at 300 K, and averaged the number of open channels over the electrons' energies. The bulk's values are calculated likewise, along the same direction. The nominal diameter and cross-section are those of a cylinder that holds the conductor's atoms at the bulk's mean volume for an atom. The excess energy is at 0 K, over as much of the bulk crystal as its atoms make. 1 fΩ m² is 10⁻¹⁵ Ω m², and one quantum is 77.5 µS.", "structure_found_by": "Of the round cuts of about this diameter through the crystal, we took the one that breaks the fewest bonds for its girth and keeps near the formula, by a count of bonds and not by DFT. It keeps r²SCAN's bulk lattice along its axis, in the shortest repeat. PBEsol relaxed all its atoms, both as cut and from a shaken start with no symmetry. The shaken one ended no lower, to within 6 meV, so r²SCAN then relaxed the other. Longer repeats and other packings weren't searched, so it needn't be the lowest form, and a real wire might reconstruct or break up. r²SCAN's relaxation has 0.1 eV of smearing, and k-points that span 80 Å or more. With those it also tried a start with parallel moments and one with mixed signs. The cell is 0.030 eV lower with moments, so it was relaxed again with them, and the other methods start from those. Each method's final run also started from larger moments, whose state is taken, with no further relaxation, if it's over 3 meV lower. r²SCAN was also searched again with its final run's settings, from parallel and mixed moments, and the lowest settled state is taken if it's over 3 meV lower, in that method alone and with no further relaxation. A gain of under 30 meV must also pass 3 meV on denser k-points, unless the first start too reaches that state there. Another magnetic order may be lower still. We also relaxed it once more from the start that gave r²SCAN's second state, but that didn't end clearly lower, so it isn't used.", "tests": "Our sums gave free electrons' exact conductance within 1% in one, two and three dimensions, but they can miscount at a node or a small gap, usually upwards, unless the mesh there is very fine. Several metals' bulk conductances are within about 1% of those that a second code, our DFT code, gave by another method, and CoSi's and CuAl2's within 3%. A finer mesh moved most tested bulks' by at most about 1%. In six wires, of Cu, Ru, Mo, NiAl, CoSi and NbAs, a cutoff of 600 eV, 5 Å more vacuum or denser k-points in the self-consistent run moved r²SCAN's conductance by at most 1.3%, its excess energy by 0.2% and its work function by 0.09 eV (2%). Two other settings matter more. ", "lab_check": "The conductance hasn't been checked against measurements. The work functions missed our check, on 24 clean faces of ten elements, in films of 1.5 nm or more, against Derry, Kern and Worth's recommended values (as arXiv:1902.07811 quotes them). On average r²SCAN's were 0.28 eV (5.9%) off, PBEsol's 0.20 eV (4.2%) and RPBE's 0.41 eV (8.7%), mostly too low, where our mark was 5%. Their changes between faces were 38 to 43% off, against a mark of 35%, though about 89% had the right sign.", "doubts": ["Some of these results are doubtful; see the notes after them."], "results": {"r²SCAN": {"ballistic_conductance_along": {"[110]": {"in_quanta_of_2e2_over_h": 3.32, "per_area_of_the_cross_section_per_fOhm_m2": 0.521, "the_bulk's_per_fOhm_m2": 1.07, "over_the_bulk's": 0.485, "quanta_with_the_chemical_potential_shifted_by_eV": {"-0.2": 3.35, "-0.1": 4.32, "+0.1": 3.07, "+0.2": 3.39}, "percent_in_the_up_spin": 65, "conductivity_over_the_bulk's_if_all_states_had_one_lifetime": 0.184}}, "density_of_states_at_the_chemical_potential_per_eV_and_atom_of_the_conductor": 0.415, "the_bulk's_density_of_states": 0.3, "work_function_eV": 4.45, "excess_energy_eV_per_atom": 1.186, "excess_energy_per_nominal_surface_J_m2": 3.38, "moments_in_the_atoms'_spheres_muB": {"least": -0.02, "most": 0.38, "sum": 0.93}, "another_state_of_the_spins": {"from": "a start from the relaxation's moments, so the values above are from larger starting moments", "the_cell's_energy_over_the_state_above_eV": 0.009, "moments_muB": {"least": -0.02, "most": 0.38, "sum": 0.79}, "check": "With k-points that span 150 Å that start too ended in the lower state, to judge by its moments, so the lower state is taken.", "conductance_per_area_per_fOhm_m2": {"[110]": 0.471}}}, "PBEsol": {"lengths_scaled_by": 0.9945, "ballistic_conductance_along": {"[110]": {"in_quanta_of_2e2_over_h": 5.32, "per_area_of_the_cross_section_per_fOhm_m2": 0.845, "the_bulk's_per_fOhm_m2": 1.08, "over_the_bulk's": 0.78, "quanta_with_the_chemical_potential_shifted_by_eV": {"-0.2": 3.72, "-0.1": 4.38, "+0.1": 5.46, "+0.2": 4.57}, "percent_in_the_up_spin": 62, "conductivity_over_the_bulk's_if_all_states_had_one_lifetime": 0.234}}, "density_of_states_at_the_chemical_potential_per_eV_and_atom_of_the_conductor": 0.848, "the_bulk's_density_of_states": 0.309, "work_function_eV": 4.39, "excess_energy_eV_per_atom": 1.256, "excess_energy_per_nominal_surface_J_m2": 3.62, "moments_in_the_atoms'_spheres_muB": {"least": -0.01, "most": 0.15, "sum": 0.43}}, "RPBE": {"lengths_scaled_by": 1.0068, "ballistic_conductance_along": {"[110]": {"in_quanta_of_2e2_over_h": 4.8, "per_area_of_the_cross_section_per_fOhm_m2": 0.744, "the_bulk's_per_fOhm_m2": 1.06, "over_the_bulk's": 0.703, "quanta_with_the_chemical_potential_shifted_by_eV": {"-0.2": 4.35, "-0.1": 3.9, "+0.1": 4.64, "+0.2": 3.91}, "percent_in_the_up_spin": 66, "conductivity_over_the_bulk's_if_all_states_had_one_lifetime": 0.246}}, "density_of_states_at_the_chemical_potential_per_eV_and_atom_of_the_conductor": 0.677, "the_bulk's_density_of_states": 0.321, "work_function_eV": 4.24, "excess_energy_eV_per_atom": 1.054, "excess_energy_per_nominal_surface_J_m2": 2.97, "moments_in_the_atoms'_spheres_muB": {"least": -0.01, "most": 0.27, "sum": 0.72}}, "PBEsol+SOC": {"no_result": "It's magnetic in PBEsol, and we added spin–orbit coupling only where there are no moments."}}, "agreement_on_the_conductance_per_area": {"[110]": {"range_across_methods_as_percent_of_their_mean": 46, "it_is": "below the bulk's in every method"}}, "inside_the_wire": {"about": "In r²SCAN. The shares of the conductance along [110] weigh each state by its projections on the atoms' spheres, which favour d orbitals.", "a_bond_joins_atoms_of_the_ideal_cut_within_A": 2.68, "percent_of_the_bulk's_bonds_lost": 26, "mean_change_in_a_bond's_length_percent": -3.0, "widest_distance_across_between_nuclei_A": 7.2, "percent_of_atoms_that_lost_a_bond": 79, "percent_of_the_conductance_on_those": 89}, "structure_in_r²SCAN": {"repeat_A": [[3.1587, 0.0, 0.0]], "currents'_directions": {"[110]": [1.0, 0.0, 0.0]}, "atoms_A": [["Ta", 0.0, 4.481, 8.289], ["C", 1.579, 5.424, 6.977], ["C", 1.579, 3.579, 9.569], ["C", 0.0, 6.309, 9.594], ["C", 0.0, 2.502, 7.052], ["Ta", 1.579, 7.155, 8.16], ["Ta", 1.579, 5.296, 10.782], ["Ta", 1.579, 3.724, 5.724], ["Ta", 1.579, 1.914, 8.256], ["Ta", 0.0, 6.248, 5.785], ["Ta", 0.0, 2.784, 10.784], ["C", 0.0, 7.896, 7.036], ["C", 0.0, 4.387, 11.899], ["C", 0.0, 4.45, 4.668]], "their_moments_muB": [0.03, -0.02, -0.01, 0.0, -0.01, 0.06, 0.02, 0.05, 0.21, 0.37, 0.2, 0.0, -0.01, 0.0]}, "notes_on_the_results": {"doubts": ["It has moments in r²SCAN, unlike the bulk in these runs. r²SCAN tends to overestimate a metal's moments, so they may be too large or spurious.", "The methods differ by over half on the largest moment, which is part of their spread.", "In r²SCAN two starts ended in different states of the spins. "]}, "run_times": ["r²SCAN relaxation of a bulk crystal, in VASP, 2 runs (2 atoms): 13 to 32 s each on 16 vCPUs (AMD EPYC, Intel Xeon).", "r²SCAN bands of a bulk crystal, in VASP (2 atoms): 261 s on 16 vCPUs (Intel Xeon).", "PBEsol relaxation of a bulk crystal, in VASP, 2 runs (2 atoms): 7 to 17 s each on 16 vCPUs (AMD EPYC, Intel Xeon).", "PBEsol bands of a bulk crystal, in VASP (2 atoms): 81 s on 16 vCPUs (Intel Xeon).", "RPBE relaxation of a bulk crystal, in VASP, 2 runs (2 atoms): 14 to 15 s each on 16 vCPUs (AMD EPYC, Intel Xeon).", "RPBE bands of a bulk crystal, in VASP (2 atoms): 110 s on 16 vCPUs (Intel Xeon).", "PBEsol bands with spin–orbit coupling of a bulk crystal, in VASP (2 atoms): 362 s on 16 vCPUs (Intel Xeon).", "PBEsol relaxation of a wire, in VASP, 2 runs (14 atoms): 176 to 282 s each on 32 vCPUs (AMD EPYC, Intel Xeon).", "r²SCAN relaxation of a wire, in VASP, 2 runs (14 atoms): 251 to 871 s each on 32 vCPUs (AMD EPYC, Intel Xeon).", "r²SCAN single point of a wire, in VASP, 8 runs (14 atoms): 308 to 670 s each on 32 vCPUs (AMD EPYC, Intel Xeon).", "r²SCAN bands of a wire, in VASP, 2 runs (14 atoms): 733 to 1,694 s each on 32 vCPUs (AMD EPYC).", "r²SCAN single point of a bulk crystal, in VASP (2 atoms): 60 s on 16 vCPUs (AMD EPYC).", "PBEsol bands of a wire, in VASP (14 atoms): 918 s on 32 vCPUs (Intel Xeon).", "PBEsol single point of a wire, in VASP (14 atoms): 74 s on 32 vCPUs (AMD EPYC).", "PBEsol single point of a bulk crystal, in VASP (2 atoms): 29 s on 16 vCPUs (AMD EPYC).", "RPBE bands of a wire, in VASP (14 atoms): 507 s on 32 vCPUs (Intel Xeon).", "RPBE single point of a wire, in VASP (14 atoms): 148 s on 32 vCPUs (Intel Xeon).", "RPBE single point of a bulk crystal, in VASP (2 atoms): 25 s on 16 vCPUs (Intel Xeon).", "r²SCAN relaxation and then bands of a wire, in VASP (14 atoms): 3,720 s on 32 vCPUs (Intel Xeon)."]}